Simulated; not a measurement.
{"formula": "CsNdCdTe3", "space_group": "Cmcm", "property": "lattice thermal conductivity", "of": {"temperature_K": 600}, "method": {"name": "the phonons' Boltzmann equation with three-phonon, four-phonon and isotope scattering, and wave-like tunnelling between branches, on forces from r²SCAN+rVV10", "program": "Our DFT code, phono3py 4.13 and FourPhonon 1.3, with our own scripts for the force constants", "known_error": "In our tests near 300 K, some in PBEsol, crystals that were too anharmonic for this method or had imaginary modes came out at 0.3 to 4 times the measured value."}, "notes": ["An element's sites are numbered in the order in which the structure lists them.", "Wavevectors q are in the reciprocal axes of the conventional cell. After ≡ comes the shortest equivalent one.", "Our tests of these vibrations against measurement had no crystal with a partly filled 4f shell in the core.", "The values leave out spin–orbit coupling.", "The remaining notes are on the crystal's structure and ground state.", "Nd is calculated as trivalent, with its 4f electrons held in the core, so their moment and levels are left out. Its PAW file is pslibrary's, regenerated with an added f projector that was set by agreement with VASP.", "The gap in r²SCAN+rVV10 is typically 20 to 30% too narrow, by our tests.", "With spin–orbit coupling a gap in r²SCAN+rVV10 is usually too narrow, so it needn't be nearer the real one than the gap without.", "The ground state's values with spin–orbit coupling are our DFT code's without it, plus the changes that VASP finds in r²SCAN, since our DFT code can't add it with our PAW files that hold 4f electrons in the core."], "caution": "Some of these results are doubtful; see the notes after them.", "values": {"conductivity_W_per_m_K": null}, "structure": {"cell": {"a": 4.584, "b": 16.707, "c": 12.011}, "sites": [["Cs", "4c", 0, 0.2526, 0.25], ["Nd", "4a", 0, 0, 0], ["Cd", "4c", 0, 0.5399, 0.25], ["Te", "4c", 0, 0.9349, 0.25], ["Te", "8f", 0, 0.372, 0.5514]], "relaxed_in": "r²SCAN+rVV10", "starting_structure": "a measured one from the Crystallography Open Database"}, "ground_state": {"method": "r²SCAN+rVV10", "program": "our DFT code", "energy_above_hull_meV_per_atom": 0, "magnetic_order_without_4f_moments": "none"}, "notes_on_the_results": {"notes": ["The conductivity isn't settled, since in displacements as large as thermal motion's at 600 K the cubic forces are 32.0% of the harmonic ones, and we trust force constants of the lattice at rest only up to 30%. Its phonons' widths are on average 5.8% of their frequencies. The fitted force constants give no imaginary phonon.", "The solution itself came to 0.47 W/(m K), as a mean over directions. That and the figures below may be far off, and count as no values. In our tests, crystals that were too anharmonic mostly came out at 0.4 to 0.9 times their measured conductivities, but CuI at 4 times. The force constants were fitted to the forces in 118 randomly displaced supercells, with Born charges found by perturbation theory in our DFT code with r²SCAN.", "By direction, the solution came to 0.70 W/(m K) along a, 0.23 along b and 0.48 along c.", "The heat capacity is 1.08 MJ/(m³ K). In displacements as large as classical thermal motion's, the cubic forces are 32% of the harmonic ones. The strongest bonds set that figure, which says little of a loosely held atom. Over all the modes, most of which carry little heat, the phonons' widths are on average 5.8% of their frequencies. Four-phonon collisions make 22% of the scattering of those that carry the heat.", "Half of the heat is carried by phonons below 29 cm⁻¹, and nine tenths below 80, in a spectrum that reaches 168. Half is carried by free paths of over 6.5 nm, in modes that hold 2.4% of the heat capacity. Half is carried by phonons that are faster than 1.3 km/s, and half by those that live longer than 5.1 ps. These medians follow whichever modes still carry the heat, so more scattering can raise them. Those figures are of the mean over directions. In the worst one, half of the heat is carried by modes that hold 0.57% of the heat capacity, and the carriers' velocities have a median component that way of 0.73 km/s, and their lifetimes a median of 6.8 ps. In the best, those are 1.4%, 1.2 km/s and 5.2 ps.", "By frequency, in steps of 20 cm⁻¹ from zero, the shares of the heat are 28, 40, 14, 8, 3 and 2%, with 5% above 120. By branch, counted from the lowest at each wavevector, the first 6 carry 18, 18, 20, 9, 7 and 2%, and the other 30 together 27%.", "These are the 8 modes with the largest shares of the heat on this mesh of 750 wavevectors, each with its number of equivalent wavevectors, its frequency, speed and lifetime, and their joint share: branch 3 at q = (1/15, 0, 0), ×2, 14 cm⁻¹, 2.8 km/s, 45 ps, 4.4%; branch 2 at q = (1/15, 0, 1/5), ×4, 14 cm⁻¹, 1.8 km/s, 23 ps, 1.5%; branch 3 at q = (1/15, 1/5, 0), ×4, 17 cm⁻¹, 2.7 km/s, 10 ps, 1.5%; branch 4 at q = (2/15, 1/5, 1/5), ×8, 33 cm⁻¹, 2.4 km/s, 7.8 ps, 1.4%; branch 3 at q = (0, 1/5, 0), ×2, 8 cm⁻¹, 2.1 km/s, 34 ps, 1.3%; branch 2 at q = (1/15, 1/5, 1/5), ×8, 15 cm⁻¹, 1.7 km/s, 12 ps, 1.3%; branch 2 at q = (1/15, 0, 0), ×2, 8 cm⁻¹, 1.7 km/s, 32 ps, 1.1%; branch 3 at q = (0, 0, 1/5), ×2, 17 cm⁻¹, 2.4 km/s, 13 ps, 1.1%. The modes nearest Γ also stand for the longer waves that the mesh misses, so their shares, and those of the lowest frequencies, depend on the mesh. The four-phonon rates are sampled at random, so the lifetime and share of a mode that is scattered mostly that way can be far off.", "It would be 25% higher without four-phonon scattering, the same with one isotope of each element, and 1% lower by relaxation times, which treat every collision as resisting the flow. Tunnelling between modes gives 21% of it, or 0.10 W/(m K), which is left out of the shares of the heat above. Our own correction for the longest sound waves, which phono3py's mesh samples poorly, gives 7% of the conductivity. In grains of 100 nm, whose walls scatter every phonon, it is 0.43 W/(m K), or 91% as much. That includes 0.10 W/(m K) of tunnelling, which was calculated again with the walls' scattering added to the modes' widths. Of the heat in those grains, tunnelling aside, half is carried below 32 cm⁻¹ and nine tenths below 86, and the lowest three branches carry 51%. With tunnelling, the conductivity within such a grain is 0.62 W/(m K) along a, 0.21 along b and 0.45 along c. Tunnelling isn't calculated again for the mean values without four-phonon scattering and with one isotope of each element, but is held at 0.10 W/(m K).", "By the fitted force constants, the lowest optical mode at Γ is 25 cm⁻¹, with 44% of its kinetic energy on Te (32% on Te2 and 12% on Te1), 28% on Nd and 27% on Cs; and the lowest mode of the waves that double the cell, at the zone-boundary point q = (1, 0, 0) ≡ (0, 1, 0), is 15 cm⁻¹, moving the atoms mostly along c, with 53% of its kinetic energy on Te (30% on Te2 and 23% on Te1), 26% on Nd and 15% on Cd. Under 40 cm⁻¹ the fit can be off by tens of cm⁻¹, and can hide a weak instability. A mode can be low because its atoms are heavy, so these shares needn't show which atom is held most loosely.", "At 600 K its phonons are strongly damped. Heat then also shifts their frequencies, which is left out, and can change the value by a third or more. The 4f levels of Nd, which scatter phonons and hold heat in a real crystal, are left out.", "A separate calculation of its harmonic spectrum, by frozen waves, found no imaginary mode at its own wavevectors.", "The remaining notes are on the crystal's structure and ground state.", "The ground state's band edges weren't searched for again with spin–orbit coupling, so its gap with that may be too wide."]}, "run_times": {"this_property": ["Drawing of randomly displaced supercells: 2 s on 4 vCPUs (Intel Xeon).", "Our DFT code, r²SCAN+rVV10 single point, 122 runs: from 13 s (36 atoms, 2×2×2 k-mesh) to 46 s (60 atoms, 2×2×2 k-mesh) on 16 vCPUs, summing to 49 min.", "Our DFT code, r²SCAN DFPT permittivity and Born charges with their ground state (12 atoms, 48 k-points, 256-point k-mesh for the field's response in a reduced basis): 8.8 min on 16 vCPUs (Intel Xeon).", "phono3py and FourPhonon, phonon Boltzmann transport with three-phonon scattering and randomly sampled four-phonon processes, after a fit of force constants to given forces (12 atoms, 750 three-phonon q-points): 3.7 min on 16 vCPUs (AMD EPYC).", "Together these used 16 vCPU-hours."]}}